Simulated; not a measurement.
{"formula": "Y2ScRh3", "space_group": "P4/mmm", "property": "electric field gradients and quadrupole couplings", "method": {"name": "r²SCAN", "program": "dft", "known_error": "In our tests on 74 crystals, 83 quadrupole couplings of various elements lay typically 10% from the measured ones, and within 25% four times in five, though small ones can be far off."}, "notes": ["The gradients are for atoms at rest. Vzz is the tensor's principal value of largest size. A coupling is the size of eQVzz/h, for the isotope's tabulated quadrupole moment Q (Stone, IAEA, INDC(NDS)-0833, 2021). A site's number counts its element's sites in the structure's order."], "caution": "Some of these results are doubtful; see the notes after them.", "structure": {"cell": {"a": 3.324, "c": 10.198}, "sites": [["Y", "2g", 0, 0, 0.3277], ["Sc", "1a", 0, 0, 0], ["Rh", "1d", 0.5, 0.5, 0.5], ["Rh", "2h", 0.5, 0.5, 0.1512]], "relaxed_in": "r²SCAN", "starting_structure": "a calculated one from the Alexandria database"}, "values": {"sites": {"Y": {"Vzz_1e21_V_per_m2": -2.55, "asymmetry": 0.0}, "Sc": {"Vzz_1e21_V_per_m2": 0.14, "asymmetry": 0.0, "Vzz_axis": "along c", "isotope": "45Sc", "quadrupole_coupling_size_MHz": 0.745, "highest_NQR_line_MHz": 0.16}, "Rh1": {"Vzz_1e21_V_per_m2": 3.19, "asymmetry": 0.0}, "Rh2": {"Vzz_1e21_V_per_m2": 0.29, "asymmetry": 0.0}}}, "ground_state": {"method": "r²SCAN", "program": "dft", "energy_above_hull_meV_per_atom": 25, "magnetic_order": "none"}, "notes_on_the_results": {"notes": ["At Sc, a coarser mesh of k-points changes the gradient by 12%.", "At Y, Rh1 and Rh2, a coarser mesh of k-points may change the gradient by up to a quarter, or by 0.04 × 10²¹ V/m² where it is small."]}, "run_times": {"this_property": ["r²SCAN single point with electric field gradients (6 atoms, 3,528 k-points): 11 s on 16 vCPUs (AMD EPYC).", "r²SCAN single point with electric field gradients (6 atoms, 1,600 k-points): 21 s on 4 vCPUs (AMD EPYC).", "Together these used 4.3 vCPU-minutes."]}}